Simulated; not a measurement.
{"formula": "HfFe6Ge6", "space_group": "P6/mmm", "property": "altermagnetism and spin splitting", "method": {"name": "r²SCAN", "program": "dft", "known_error": "Its classing of a given order agreed with a second analysis for all 137 antiferromagnets in our tests, so it is as sure as the calculated order and structure."}, "notes": ["The values leave out spin–orbit coupling.", "The remaining notes are on the crystal's structure and ground state.", "r²SCAN can give a metal moments that are too large, or that the real one lacks, and can choose the wrong order."], "values": {"is_altermagnet": false, "largest_spin_moment_within_a_sphere_μB": 2.52, "best_other_order_less_best_altermagnet_meV_per_magnetic_atom": -291}, "measured": ["Measured: ordered moment 1.9 μB (for Fe, powder neutron diffraction at low temperature)."], "structure": {"cell": {"a": 5.058, "c": 8.106}, "sites": [["Hf", "1a", 0, 0, 0], ["Fe", "6i", 0.5, 0, 0.2499], ["Ge", "2c", "1/3", "2/3", 0], ["Ge", "2d", "1/3", "2/3", 0.5], ["Ge", "2e", 0, 0, 0.3379]], "relaxed_in": "r²SCAN", "starting_structure": "a measured one from the Crystallography Open Database"}, "ground_state": {"method": "r²SCAN", "program": "dft", "energy_above_hull_meV_per_atom": 0, "magnetic_order": "antiferromagnetic"}, "notes_on_the_results": {"notes": ["In the calculated order, spins are parallel out to 2.53 Å, and opposed in all of the Fe–Fe pairs at 4.05 Å and in none at 4.38 Å. The real crystal's pattern can be another.", "It isn't an altermagnet, since an inversion takes one spin's atoms to the other's, which makes the two spins' bands the same at every k-point. Of the orders that were searched, the best altermagnet lies 291 meV per Fe higher. That compares the best order of each sort on the structure and k-points of the search's rougher runs, and so leaves out what each gains by relaxing."]}}